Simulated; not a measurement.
{"series": "Knocking Zn, kicked with any ligands of its own, off bare amorphous InGaZnO₄, along the normal, after a modification (O replaced by 2 F)", "what_changes": "the coverage, and with it the site", "about": "These values are gathered from the members' own records, and the series may have further members that aren't given here. A pair of members is compared in the methods that have both. The methods disagree on it if two put it in opposite orders, each by more than any stated margin, and it's otherwise too close to tell if one is within that margin. Signs are counted likewise. A percentage is null where the mean size is within the margin. Agreement between methods doesn't show that they're right.", "quantities": [{"quantity": "the least kick that takes it off, in eV", "methods_and_checks": ["Molecular dynamics in r²SCAN in VASP, on few k-points, with each threshold found to within 3%. Where surfaces are compared, each has one site, chosen for its few bonds to the host, and beside a foreign atom if any is. It needn't be the easiest site. A group's atoms all get the same velocity, and the threshold for a recoil of just one of them could be quite different. A sample was searched again in other functionals. Three thresholds in r²SCAN were checked against electron-beam damage. A threshold's largest part is the energy to free an atom, which was checked by 24 elements' cohesive energies, without zero-point or spin–orbit terms. In r²SCAN those are a mean of 0.36 eV (6%) off, and the differences between elements 0.51 eV (25%), of which 94% have the right sign. The three thresholds meet the marks that were set beforehand, and those differences miss theirs, of 20%. Neither check has a surface of this sort, so it's unchecked."], "members": [{"member": "none: Zn from atom 72, with 3 bonds to O", "r²SCAN": 11.3}, {"member": "9 in the cell, or 7.7 per nm²: Zn from atom 74, with 5 bonds to F and O", "note": "ZnF₂ leaves. After a weaker kick it comes back while moving fast sideways, and might then bounce off. Its own record lists doubts.", "r²SCAN": 9.06}]}, {"quantity": "the frozen removal energy, in eV", "methods_and_checks": ["In VASP, on few k-points. The energy to take the kicked atoms far away with every atom frozen, theirs and the slab's, as single points on the r²SCAN structure. The slab and the free atoms are each neutral, and each the lowest that a few starting spins led to. The other methods start from r²SCAN's electronic states, and only rVV10 has long-range dispersion. Nothing relaxes, so it's more than a desorption energy. It can't be measured."], "members": [{"member": "none: Zn from atom 72, with 3 bonds to O", "r²SCAN": 6.97, "r²SCAN+rVV10": 7.17, "PBEsol": 6.81, "RPBE": 5.42, "HSE06": 6.95}, {"member": "9 in the cell, or 7.7 per nm²: Zn from atom 74, with 5 bonds to F and O", "note": "Its own record lists doubts.", "r²SCAN": 9.87, "r²SCAN+rVV10": 10.08, "PBEsol": 9.22, "RPBE": 7.67, "HSE06": 10.23}], "agreement": {"margin": 0.1, "all methods": {"on_each_member's_sign": {"agree": 2, "disagree": 0}, "on_each_pair's_order": {"agree": 1, "disagree": 0}}, "r²SCAN+rVV10 against r²SCAN": {"on_each_member's_sign": {"agree": 2, "disagree": 0}, "on_each_pair's_order": {"agree": 1, "disagree": 0}, "mean_difference": 0.205, "mean_absolute_difference_as_percent_of_the_mean_size": 2.4, "mean_absolute_difference_in_changes_between_members_as_percent_of_their_mean_size": 0.3}, "PBEsol against r²SCAN": {"on_each_member's_sign": {"agree": 2, "disagree": 0}, "on_each_pair's_order": {"agree": 1, "disagree": 0}, "mean_difference": -0.405, "mean_absolute_difference_as_percent_of_the_mean_size": 4.8, "mean_absolute_difference_in_changes_between_members_as_percent_of_their_mean_size": 16.9}, "RPBE against r²SCAN": {"on_each_member's_sign": {"agree": 2, "disagree": 0}, "on_each_pair's_order": {"agree": 1, "disagree": 0}, "mean_difference": -1.87, "mean_absolute_difference_as_percent_of_the_mean_size": 22.3, "mean_absolute_difference_in_changes_between_members_as_percent_of_their_mean_size": 22.4}, "HSE06 against r²SCAN": {"on_each_member's_sign": {"agree": 2, "disagree": 0}, "on_each_pair's_order": {"agree": 1, "disagree": 0}, "mean_difference": 0.17, "mean_absolute_difference_as_percent_of_the_mean_size": 2.3, "mean_absolute_difference_in_changes_between_members_as_percent_of_their_mean_size": 13.1}}}]}